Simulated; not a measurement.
{"material": "amorphous Ta₀.₈B₀.₂O₂.₃ on GaN", "family": "amorphous insulators on GaN and silicon carbide", "design": {"channel": "GaN", "host": "Ta", "guest": "B", "share": 0.2, "nitrogen": 0}, "what": "band alignment of amorphous Ta₀.₈B₀.₂O₂.₃ on GaN(0001)", "method": "The line-up is the mean of 10 stacks in r²SCAN, and the insulator's edges are the median of 6 vibrating cells in dielectric-dependent PBE0. All were quenched with the learned potential PET-MAD. The channel's edges are HSE06's, with spin–orbit coupling. The code is our DFT code, but for the channel's lattice and spin–orbit shift and the permittivity, which are VASP's. The interfaces are abrupt, with no interlayer. A stack has a gap if r²SCAN gives it over 0.3 eV at its one k-point. The others are averaged in, and the barriers are unsound if they are the majority. The optical permittivity is from r²SCAN in VASP.", "check_against_measurements": {"summary": "Barriers for holes were compared with 18 photoemission values from three groups, mostly of simple oxides on GaN. A change of insulator within one group's values was 0.63 eV off, against 1.03 eV for predicting no change, but among the metal oxides alone it was hardly better than predicting no change. Barriers for electrons failed the same check (1.6 eV off, no better than no change), and oxynitrides, the interface's own dipole and the other properties are unchecked.", "properties": {"barrier for holes": {"bar": "missed, with an error in a change of 0.63 eV, where 0.5 was allowed and predicting no change gives 1.03", "least_change_taken_as_resolved": "0.65 eV"}}, "failed": {"barrier for electrons": "an error in a change of 1.63 eV, against a bar of 0.50 and 1.60 for predicting no change"}}, "known_limit": "Against 12 measured cases on GaN and SiC, ten of this method's conduction edges were within about 0.8 eV, as often high as low. MgO's was about 3 eV too low, and that of an oxide of Al and Ti 1.5 eV too high. So a change in the barrier for electrons between insulators was no better than predicting none.", "caveats": ["By our own rule, a cell is partly crystallised if its cations' strongest Bragg peak is over half a perfect crystal's. Glassy ones have 0.15 to 0.4 of it, and some lie between.", "The hybrid's gaps of these glasses can miss those of real films by about 2 eV either way. Silica's is 9.9 eV against a measured 8.9 (Afanas'ev and Stesmans, 2000), and MgO's barriers on GaN are 2.3 eV for holes and 0.1 for electrons, against a measured 1.2 and 2.8 (Supardan and colleagues, 2019)."], "against_photoemission": "This very pair wasn't compared. In the check's Ta₂O₅ on GaN, the insulator's conduction edge over the channel's valence edge is 0.78 eV above one group's measured value, and the barrier for holes is 0.44 eV above one group's measured value. This design may miss by another amount.", "percent_of_stacks_with_a_gap": 100.0, "channel_gap_ev": 3.154, "values": {"electron_barrier_ev": 1.483, "hole_barrier_ev": 1.215, "insulator_gap_ev": 5.851, "density_g_cm3": 6.099, "optical_permittivity": 3.602}, "standard_errors_of_sampling": {"electron_barrier_ev": 0.101, "hole_barrier_ev": 0.103, "insulator_gap_ev": 0.117, "density_g_cm3": 0.121, "optical_permittivity": 0.083}, "partly_crystallised_but_counted_with_the_rest": {"stacks": "0 of 10", "cells_of_the_glass": "0 of 6"}, "definitions": "The barrier for holes is the channel's valence edge less the insulator's, and that for electrons is the insulator's conduction edge less the channel's. By our own rule, the glass's valence edge passes over one filled level for every 20 anions, which in oxides usually puts it 0.2 to 0.7 eV under the highest, and with nitrogen can put it further. Its conduction edge passes over up to as many empty levels that are spread over fewer than ten atoms.", "run_times": ["r²SCAN and HSE06 on the channel's crystal in our DFT code (4 atoms): 11 s on 16 vCPUs (Intel Xeon).", "melt, quench and vibrations of the glass with PET-MAD, 6 runs (99 atoms): 1,955 to 2,280 s each on 4 vCPUs (AMD EPYC).", "r²SCAN relaxation of the glass in our DFT code, 6 runs (99 atoms): 195 to 463 s each on 16 vCPUs (AMD EPYC).", "levels of the glass in our DFT code, once with HSE06 and twice with dielectric-dependent PBE0, 6 runs (99 atoms): 195 to 840 s each on 16 vCPUs (AMD EPYC, Intel Xeon).", "melt and quench of the insulator on the channel with PET-MAD, 10 runs (276 atoms): 813 to 1,658 s each on 16 vCPUs (AMD EPYC, Intel Xeon).", "r²SCAN relaxation of the stack in our DFT code, 10 runs (366 atoms): 414 to 846 s each on 16 vCPUs (Intel Xeon)."]}